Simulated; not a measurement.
{"formula": "PdSe", "space_group": "P4_2/mbc", "property": "point defect", "of": {"defect": "interstitial Pd"}, "method": {"name": "r²SCAN supercell at one k-point, searched from several starting structures in PBEsol, corrected for its size, and set against HSE06's band edges", "program": "VASP 6.6.1, with our DFT code for the band edges and the permittivity, and pydefect 0.10.1 for the correction", "known_error": "This sort of defect wasn't checked systematically, but donors' levels deeper than 0.1 eV were 0.4 eV from measured ones on average, and anion vacancies' 0.6 eV; formation energies were 0.5 eV off for Schottky and Frenkel pairs, nearly all in halides, and a like calculation of neutral oxygen vacancies was 0.8 eV off."}, "notes": ["Charges from +4 to 0 were calculated, in a supercell of 96 atoms whose images lie 13.7 Å apart. There, at one mean-value k-point, away from Γ, VASP relaxed 17 defect structures with PBEsol, and then, with r²SCAN, the best at each charge that the defect held. A relaxation stops, often at its first step in the second functional, once it is predicted to gain under 4 meV more in the first or 8 meV in the second, and that gain is counted. One that runs out of steps may have up to 50 meV left. The size correction (after Kumagai and Oba) uses a static permittivity of 20 to 21 by axis, from our DFT code's perturbation theory with r²SCAN. That functional gives this crystal a direct gap of only 0.50 eV, so the permittivity is a rough one, from a coarse k-mesh that avoids the points of high symmetry."], "caution": "Some of these results are doubtful; see the notes after them.", "structure": {"cell": {"a": 11.688, "c": 7.057}, "sites": [["Pd", "8g", 0.1128, 0.6128, 0.25], ["Pd", "8h", 0.0448, 0.1303, 0], ["Pd", "8h", 0.2314, 0.3578, 0], ["Se", "8g", 0.4036, 0.9036, 0.25], ["Se", "16i", 0.1103, 0.823, 0.2245]], "relaxed_in": "r²SCAN", "starting_structure": "a measured one from the Crystallography Open Database"}, "values": {"host_band_gap_eV": 0.92, "stable_charges": [0], "further_charges_may_be_stable": true, "transition_levels": [], "formation_energy_with_fermi_level_at_valence_band_top_eV": {"+4": 1.64, "+3": 1.27, "0": 1.2}, "formation_energy_with_fermi_level_in_mid_gap_eV": 1.2, "growth_for_these_energies": {"favours_the_defect": "most", "chemical_potentials_from_elements_at_0_K_eV": {"Pd": -0.17}, "in_equilibrium_with": ["solid Pd₁₇Se₁₅ from the Materials Project"]}, "opposite_growth": {"chemical_potentials_from_elements_at_0_K_eV": {"Pd": -0.58}, "in_equilibrium_with": ["solid PdSe₂ from the Materials Project"], "adds_to_formation_energy_eV": 0.41}}, "ground_state": {"method": "r²SCAN", "program": "our DFT code", "energy_above_hull_meV_per_atom": 0, "magnetic_order": "none"}, "notes_on_the_results": {"notes": ["Aligned by the mean electrostatic potential, HSE06's valence-band top lies 0.42 eV below r²SCAN's, and its conduction-band bottom 0.14 eV above r²SCAN's, whose gap is 0.35 eV with the supercell's settings. Unless it is said below, a deep level stays put while those edges move, so its depth changes by that edge's shift.", "The defect is neutral at every Fermi level, with no level in the gap. No positive state was found to be stable in the gap (though the crossing (+3/0) lies only 0.02 eV inside the valence band).", "At a charge of 0, it has 4 Se at 2.49 to 2.52 Å and 4 Pd at 2.68 Å.", "At a charge of +4 it or the atoms near it can rearrange, but the best such structure that was found misses being stable by 0.43 eV where it comes nearest: it has 3 Se at 2.32 to 2.45 Å and 3 Pd at 2.69 to 2.76 Å, and one Pd atom has moved 1.1 Å away from it.", "From its element at 0 K, whatever else that would form, it costs 0.17 eV less.", "Where Pd has a partly filled d or f shell, its levels are less sure, since r²SCAN misplaces such a shell. No run was made at a negative charge, since the search stops where PBEsol shows no level of the defect's own for more electrons, so such a state isn't ruled out. Not every starting structure settled in the search for a distortion that traps an electron at a charge of +2, so a lower state at a charge of +1 may have been missed.", "These further numbers aren't settled. A state at a charge of +1 isn't counted, since a carrier is too loosely held for this method to be trusted on its energy. If it is counted, then by r²SCAN's own states, at +4, +3, +2, +1 and 0, (+1/0) lies 0.12 eV above the valence-band top. A carrier in a wide orbital is counted from its band edge there, and moves with it from r²SCAN to HSE06. The energy of so spread a hole depends on the cell. At its one k-point, the perfect crystal's highest filled level lies 0.10 eV below the valence-band top.", "At a charge of +3, where it isn't stable, the last carriers may be the band's own, which only so small a cell holds near the defect. Only its likeliest places were calculated, so a lower one may have been missed. Only the nearest neighbours are listed, so longer bonds may be left out.", "Another form of this crystal is 1 meV per atom lower, so this one may be unstable to a distortion that this supercell can't hold.", "The remaining notes are on the crystal's structure and ground state.", "In r²SCAN, a gap as narrow as this crystal's is often half the real one, or less."]}, "run_times": {"this_property": ["Our DFT code, r²SCAN single point (48 atoms, 12 k-points): 3.4 min on 4 vCPUs (AMD EPYC 7R43).", "Our DFT code, HSE06 single point with band energies (48 atoms, 4 k-points, bands at 6 k-points): 9.0 min on 32 vCPUs (AMD EPYC).", "Our DFT code, HSE06 single point (48 atoms, 4 k-points): 3.1 min on 32 vCPUs (AMD EPYC).", "Our DFT code, r²SCAN single point with band energies (48 atoms, 36 k-points, bands at 4 k-points): 2.7 min on 4 vCPUs (Intel Xeon Platinum 8259CL).", "Our DFT code, r²SCAN DFPT permittivity and Born charges with their ground state (48 atoms, 8 k-points): 33 min on 16 vCPUs (AMD EPYC).", "Our DFT code, r²SCAN DFPT Γ-point phonons with their ground state (48 atoms, 8 k-points): 13 min on one H100 GPU.", "pydefect, finite-size charge corrections, 19 runs: 2 to 3 s each on 4 vCPUs (AMD EPYC), summing to 40 s.", "Its runs, timed or not, include those on the perfect crystal, and any on an element, but not those behind its hull of competing phases."]}}